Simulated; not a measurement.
{"formula": "Y4AgZn3", "space_group": "P4/mmm", "property": "electric field gradients and quadrupole couplings", "method": {"name": "r²SCAN", "program": "dft", "known_error": "In our tests on 74 crystals, 83 quadrupole couplings of various elements lay typically 10% from the measured ones, and within 25% four times in five, though small ones can be far off."}, "notes": ["The gradients are for atoms at rest. Vzz is the tensor's principal value of largest size. A coupling is the size of eQVzz/h, for the isotope's tabulated quadrupole moment Q (Stone, IAEA, INDC(NDS)-0833, 2021). A site's number counts its element's sites in the structure's order."], "caution": "Some of these results are doubtful; see the notes after them.", "structure": {"cell": {"a": 3.574, "c": 14.354}, "sites": [["Y", "2g", 0, 0, 0.1295], ["Y", "2g", 0, 0, 0.3764], ["Ag", "1c", 0.5, 0.5, 0], ["Zn", "1d", 0.5, 0.5, 0.5], ["Zn", "2h", 0.5, 0.5, 0.2539]], "relaxed_in": "r²SCAN", "starting_structure": "a guess, made by putting other elements into a known structure and scaling its cell"}, "values": {"sites": {"Y1": {"Vzz_1e21_V_per_m2": -1.01, "asymmetry": 0.0}, "Y2": {"Vzz_1e21_V_per_m2": 0.57, "asymmetry": 0.0}, "Ag": {"Vzz_1e21_V_per_m2": -1.6, "asymmetry": 0.0}, "Zn1": {"Vzz_1e21_V_per_m2": 0.15, "asymmetry": 0.0, "Vzz_axis": "along c", "isotope": "67Zn", "quadrupole_coupling_size_MHz": 0.44, "highest_NQR_line_MHz": 0.132}, "Zn2": {"Vzz_1e21_V_per_m2": 0.17, "asymmetry": 0.0, "Vzz_axis": "along c", "isotope": "67Zn", "quadrupole_coupling_size_MHz": 0.499, "highest_NQR_line_MHz": 0.15}}}, "ground_state": {"method": "r²SCAN", "program": "dft", "energy_above_hull_meV_per_atom": 0, "magnetic_order": "none"}, "notes_on_the_results": {"notes": ["At Zn1, a coarser mesh of k-points changes the gradient by 12%.", "At Zn2, a coarser mesh of k-points changes the gradient by 16%.", "At Y1, Y2 and Ag, a coarser mesh of k-points may change the gradient by up to a quarter, or by 0.04 × 10²¹ V/m² where it is small."]}, "run_times": {"this_property": ["r²SCAN single point with electric field gradients (8 atoms, 2,048 k-points): 7 s on 16 vCPUs (AMD EPYC).", "r²SCAN single point with electric field gradients (8 atoms, 972 k-points): 36 s on 4 vCPUs (Intel Xeon).", "Together these used 4.3 vCPU-minutes."]}}